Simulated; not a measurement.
{"formula": "La4CoGe", "space_group": "C2/c", "property": "electric field gradients and quadrupole couplings", "method": {"name": "r²SCAN", "program": "our DFT code", "known_error": "These runs use our DFT code's usual PAW data, as the ground state did."}, "notes": ["The gradients are for atoms at rest. Vzz is the tensor's principal value of largest size. A coupling is the size of eQVzz/h, for the isotope's tabulated quadrupole moment Q (Stone, IAEA, INDC(NDS)-0833, 2021). A site's number counts its element's sites in the structure's order.", "The gradients are those of the magnetic state, whose order, uneven filling of the orbitals or slight distortion can give a site a gradient or an asymmetry that the structure's symmetry forbids. Where it makes a site's atoms differ, the largest is given. An NQR line leaves out the hyperfine field of that order, which would split it.", "The remaining notes are on the crystal's structure and ground state.", "r²SCAN puts the magnetic metals Cr, Fe and Co too low in energy beside many of their compounds, so one that has been made can seem unstable, most of all where that element is among its competing phases.", "r²SCAN can give a metal moments that are too large, or that the real one lacks, and can choose the wrong order."], "caution": "Some of these results are doubtful; see the notes after them.", "values": {"sites": {"La1": {"Vzz_1e21_V_per_m2": -9.36, "asymmetry": 0.18, "isotope": "139La", "quadrupole_coupling_size_MHz": 46.6, "highest_NQR_line_MHz": 9.96}, "La2": {"Vzz_1e21_V_per_m2": 7.76, "asymmetry": 0.74, "isotope": "139La", "quadrupole_coupling_size_MHz": 38.6, "highest_NQR_line_MHz": 7.8}, "Co": {"Vzz_1e21_V_per_m2": -8.66, "asymmetry": 0.87, "Vzz_axis": "along b", "isotope": "59Co", "quadrupole_coupling_size_MHz": 88.0, "highest_NQR_line_MHz": 17.3}, "Ge": {"Vzz_1e21_V_per_m2": 6.6, "asymmetry": 0.35, "isotope": "73Ge", "quadrupole_coupling_size_MHz": 31.3, "highest_NQR_line_MHz": 5.16}}}, "structure": {"cell": {"a": 9.047, "b": 14.326, "c": 6.501, "beta": 122.83}, "sites": [["La", "8f", 0.1205, 0.1889, 0.0845], ["La", "8f", 0.2303, 0.4419, 0.3169], ["Co", "4e", 0, 0.0123, 0.25], ["Ge", "4e", 0, 0.6238, 0.25]], "relaxed_in": "r²SCAN", "starting_structure": "a calculated one from the Alexandria database"}, "ground_state": {"method": "r²SCAN", "program": "our DFT code", "energy_above_hull_meV_per_atom": 80, "magnetic_order": "ferromagnetic"}, "repeats": [{"of": "a calculation of field gradients", "report": ["Electric field gradients at Co, by VASP in r²SCAN, for the crystal at rest. Vzz is the tensor's principal value of largest size, in 10²¹ V/m², and η its asymmetry. C_Q is the size of eQVzz/h, for ⁵⁹Co, which has spin 7/2 and Q = +420 mb. Every atom is held where it was in our DFT code's calculation of the field gradients.", "Co: Vzz = −8.41 along b and η = 0.86, so ⁵⁹Co has C_Q = 85.4 MHz and its highest NQR line at 16.8 MHz.", "Vzz at other sites: La1 −9.55, La2 +7.28, Ge +6.11.", "In our tests in r²SCAN, gradients of over 10²¹ V/m² differed between the two codes by 2.5% in the median, and by 14% or more at one site in ten.", "The number of sites follows from the structure, which the repeat holds, so it isn't checked."]}], "notes_on_the_results": {"notes": ["At La1, La2 and Ge, a coarser mesh of k-points may change the gradient by up to a quarter, or by 0.04 × 10²¹ V/m² where it is small.", "Where the asymmetry is near 1, Vzz's sign and axis say little."]}, "run_times": {"this_property": ["Our DFT code, r²SCAN single point with electric field gradients (12 atoms, 504 k-points, spin-polarised): 8.1 min on 16 vCPUs (Intel Xeon).", "Our DFT code, r²SCAN single point with electric field gradients on a coarser k-mesh as a check (12 atoms, 240 k-points, spin-polarised): 4.7 min on 16 vCPUs (Intel Xeon).", "Together these used 3.4 vCPU-hours."]}}